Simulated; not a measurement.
{"formula": "Ag2SnSiS4", "space_group": "Pmn2_1", "property": "large polarons", "method": {"name": "r²SCAN, by Fröhlich's model and Feynman's solution of it, from the band masses, the Born charges and the vibrations at Γ", "program": "dft", "known_error": "In our tests on six simple semiconductors and halides, the electrons' coupling lay within 20% of the value that follows from measurements in five (listed by Devreese, arXiv:cond-mat/0004497) and was half of it in CuCl (whose measured phonon we took from memory), and holes, edges of d or f bands and compounds of Pb, Bi or Po weren't tested."}, "notes": ["Spin–orbit coupling is left out. Where an edge is made of the levels of Sn, other than s levels, it can change that carrier's mass severalfold, and the other values change with the mass.", "Masses are in electron masses, at the polar phonons' energy from each band edge, and α is the Fröhlich coupling. The model leaves out short-range forces, which can trap a carrier whatever its α.", "Here k is in the reciprocal vectors of the cell that is given.", "The remaining notes are on the crystal's structure and ground state.", "r²SCAN puts Cu's and Ag's filled d levels too high, so such a compound's gap is typically 0.6 to 1.1 eV too narrow, and can close."], "structure": {"cell": {"a": 9.064, "b": 6.502, "c": 6.184}, "sites": [["Ag", "4b", 0.2521, 0.2034, 0], ["Sn", "2a", 0, 0.2665, 0.4628], ["Si", "2a", 0, 0.6645, 1.0016], ["S", "2a", 0, 0.3521, 0.8879], ["S", "2a", 0, 0.6562, 0.3525], ["S", "4b", 0.1954, 0.8149, 0.9045]], "relaxed_in": "r²SCAN", "starting_structure": "a calculated one from the Alexandria database"}, "values": {"electron_frohlich_coupling": null, "electron_polaron_binding_meV": null, "electron_polaron_mass_m_e": null, "hole_frohlich_coupling": null, "hole_polaron_binding_meV": null, "hole_polaron_mass_m_e": null, "mean_longitudinal_polar_phonon_meV": 27}, "ground_state": {"method": "r²SCAN", "program": "dft", "energy_above_hull_meV_per_atom": 11, "magnetic_order": "none"}, "notes_on_the_results": {"notes": ["ε∞ is 7.19 and ε₀ is 16.2, and 1/ε∞ − 1/ε₀, as a mean over directions, is 0.0727. The longitudinal polar modes that screen most lie between 16 and 66 meV. One mean stands for them only roughly.", "Electrons, at the zone-boundary point k = (0, 0.5, 0): the conductivity mass is 0.52, and α uses ⟨√m⟩² = 0.54. Summed over the polar modes, α is 1.26, and with a mean phonon of 27 meV the length √(ħ/2mω) is 16.2 Å. The polaron is bound by 34.4 meV, and its mass is 0.66. None of these numbers for the electrons counts as a value, since in r²SCAN another valley at a point near k = (0, 0.5, 0.38), or a flat stretch of the band, lies within 0.05 eV of their edge, and the model leaves that out.", "Holes, at a point near k = (0.46, 0.5, 0): the conductivity mass is 0.73, and α uses ⟨√m⟩² = 0.87, over 2 bands. Summed over the polar modes, α is 1.56, and with a mean phonon of 27 meV the length √(ħ/2mω) is 12.7 Å. The polaron is bound by 42.8 meV, and its mass is 1.1. With the band's anisotropy, the coupling is taken to add to the polaron's mass as α = 1.97 would in a round band. The bands' mixing, which is left out, would make the polaron heavier. By direction and band, the masses run from about 0.19 to 3.2 or more, so one mass stands for them only roughly. None of these numbers for the holes counts as a value, since in r²SCAN another valley at the zone-boundary point k = (0.5, 0.5, 0.5), or a flat stretch of the band, lies within 0.05 eV of their edge, and the model leaves that out."]}, "run_times": {"this_property": ["r²SCAN DFPT Γ-point phonons, permittivity and Born charges with their ground state (16 atoms, 54 k-points, 180-point k-mesh for the density and further k-points of its own for the field's response): 1.7 min on 16 vCPUs (AMD EPYC).", "r²SCAN single point with band energies, 2 runs (16 atoms, 24 k-points): 12 s (bands at 56 k-points) and 13 s (bands at 98 k-points) on 16 vCPUs (AMD EPYC).", "r²SCAN single point with band energies, 4 runs (16 atoms, 24 k-points): from 10 s (bands at 4 k-points) to 12 s (bands at 10 k-points) on 4 vCPUs (AMD EPYC), summing to 44 s.", "Together these used 37 vCPU-minutes."]}}